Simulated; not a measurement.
{"formula": "Y4Mg3Ni", "space_group": "P4/mmm", "property": "electric field gradients and quadrupole couplings", "method": {"name": "r²SCAN", "program": "our DFT code", "known_error": "In our tests on 74 crystals, none a known magnet or with a U, 83 quadrupole couplings lay typically 10% from the measured ones, but small ones can be far off, and in four salts with nearly degenerate d orbitals Fe's Mössbauer splittings were mostly 1.6 to 3 times too large."}, "notes": ["The gradients are for atoms at rest. Vzz is the tensor's principal value of largest size. A coupling is the size of eQVzz/h, for the isotope's tabulated quadrupole moment Q (Stone, IAEA, INDC(NDS)-0833, 2021). A site's number counts its element's sites in the structure's order.", "The gradient at Ni is less sure than the known error says. In our repeats of gradients over 0.3 × 10²¹ V/m² that passed our other checks, our DFT code's and VASP's sizes differed by over a quarter at 17 of 48 sites of Ni and 12 of 44 of Ir, against 4% of all others.", "The gradients are those of the magnetic state, whose order, uneven filling of the orbitals or slight distortion can give a site a gradient or an asymmetry that the structure's symmetry forbids. Where it makes a site's atoms differ, the largest is given. An NQR line leaves out the hyperfine field of that order, which would split it."], "caution": "Some of these results are doubtful; see the notes after them.", "structure": {"cell": {"a": 3.565, "c": 15.973}, "sites": [["Y", "2g", 0, 0, 0.1319], ["Y", "2g", 0, 0, 0.4009], ["Mg", "1c", 0.5, 0.5, 0], ["Mg", "2h", 0.5, 0.5, 0.2635], ["Ni", "1d", 0.5, 0.5, 0.5]], "relaxed_in": "r²SCAN", "starting_structure": "a calculated one from the Alexandria database"}, "values": {"sites": {"Y1": {"Vzz_1e21_V_per_m2": -0.58, "asymmetry": 0.0}, "Y2": {"Vzz_1e21_V_per_m2": 2.33, "asymmetry": 0.0}, "Mg1": {"Vzz_1e21_V_per_m2": 0.01}, "Mg2": {"Vzz_1e21_V_per_m2": -0.02}, "Ni": {"Vzz_1e21_V_per_m2": -0.57, "asymmetry": 0.0, "isotope": "61Ni", "quadrupole_coupling_size_MHz": 2.23, "highest_NQR_line_MHz": 1.11}}}, "ground_state": {"method": "r²SCAN", "program": "our DFT code", "energy_above_hull_meV_per_atom": 37, "magnetic_order": "ferromagnetic", "kind_of_order_is_decided_in_this_method": false}, "notes_on_the_results": {"notes": ["At Mg1, a coarser mesh of k-points changes the gradient by 63%.", "At Y1, Y2 and Ni, a coarser mesh of k-points may change the gradient by up to a quarter, or by 0.04 × 10²¹ V/m² where it is small.", "At Mg1 the asymmetry comes out as 0.00, with Vzz along c, and 25Mg's coupling and highest NQR line as 0.041 and 0.012 MHz. Only Vzz is given as a value, and it shows only that the gradient is near zero, since in a metal so small a one may be mostly the k-mesh's noise.", "At Mg2 the asymmetry comes out as 0.00, with Vzz along c, and 25Mg's coupling and highest NQR line as 0.102 and 0.031 MHz. Only Vzz is given as a value, and it shows only that the gradient is near zero, since in a metal so small a one may be mostly the k-mesh's noise.", "The remaining notes are on the crystal's structure and ground state.", "The magnetic order is undecided, since the lowest states are too close to rank with confidence. DFT often gives a metal weak moments that the real one lacks, so this one's may not be real."]}, "run_times": {"this_property": ["Our DFT code, r²SCAN single point with electric field gradients, 2 runs (8 atoms, spin-polarised): 50 s (900 k-points) and 2.0 min (1,944 k-points) on 16 vCPUs (Intel Xeon)."]}}